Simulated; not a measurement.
{"formula": "LiEuPSe4", "space_group": "Ama2", "property": "the gap in a hybrid made for molecules, with unscreened exchange at long range", "method": {"name": "a long-range corrected hybrid, starting from the crystal as relaxed in r²SCAN+rVV10", "program": "our DFT code", "settings": {"hybrid": "CAM-B3LYP"}, "run_in": "CAM-B3LYP", "as_run": ["Our DFT code calculated the crystal as relaxed in r²SCAN+rVV10, with no atom moved and in its magnetic order, in CAM-B3LYP, which has 19% exact exchange at short range and 65% at long range, with parameters fitted to molecules."], "in_general": "CAM-B3LYP (Yanai et al., 2004) and LC-ωPBE (Vydrov and Scuseria, 2006) lack a crystal's screening. Spin–orbit coupling and zero-point motion are left out. Allowing for those, in our tests CAM-B3LYP's gaps were 1 to 3 eV too wide in semiconductors and main-group oxides, and LC-ωPBE's 4 to 5, reaching 5 and 7 with partly filled d shells. CAM-B3LYP was within about 1 eV in alkali halides and alkaline-earth fluorides. Our DFT code gives the levels and the moments. Our own scripts find the band edges, taking levels between the k-mesh's points from a like hybrid of shorter range.", "caveats": ["With divalent europium a hybrid's gap can depend on the code. In HSE06, on the same structures of 18 such crystals, VASP's gap was 6 to about 75% narrower than that of our DFT code, with a median of 13%. The difference was mostly about 0.2 eV, so it matters most in narrow gaps. Our DFT code is probably nearer to HSE06's own result, since its all-electron and PAW gaps agreed within 3% in three such crystals, though no independent code has confirmed that."]}, "notes": ["Our DFT code calculated the crystal as relaxed in r²SCAN+rVV10, with no atom moved and in its magnetic order, in CAM-B3LYP, which has 19% exact exchange at short range and 65% at long range, with parameters fitted to molecules."], "values": {"band_gap_by_CAM-B3LYP_in_eV": 4.38}, "structure": {"cell": {"a": 9.756, "b": 9.84, "c": 7.331}, "sites": [["Li", "4a", 0, 0, 0], ["Eu", "4a", 0, 0, 0.4737], ["P", "4b", 0.25, 0.2097, 0.9842], ["Se", "4b", 0.25, 0.0231, 0.1605], ["Se", "4b", 0.25, 0.3909, 0.1619], ["Se", "8c", 0.0594, 0.209, 0.8175]], "relaxed_in": "r²SCAN+rVV10", "starting_structure": "a calculated one from the Materials Project"}, "notes_on_the_results": {"notes": ["Band gap (CAM-B3LYP): 4.38 eV, direct. That is in the zone of the magnetic cell, which is twice as large as the crystal's primitive cell and folds its bands. r²SCAN+rVV10's own gap is 0.12 eV, and direct. With divalent europium this gap depends on the code: VASP's is usually narrower than our DFT code's.", "Moments in CAM-B3LYP: Eu 6.91 (6.83 before) μB, with a net moment of 0.00 μB per formula unit."]}, "run_times": {"this_calculation": ["Our DFT code, CAM-B3LYP single point (28 atoms, 12 k-points, spin-polarised): 12 min on 32 vCPUs (AMD EPYC).", "Our DFT code, double-range-separated hybrid single point with band energies (28 atoms, 12 k-points, bands at 7 k-points, spin-polarised): 14 min on 32 vCPUs (AMD EPYC).", "Together these used 14 vCPU-hours."]}}